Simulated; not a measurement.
{"formula": "NiPd3Au2", "space_group": "Cmmm", "property": "altermagnetism and spin splitting", "method": {"name": "r²SCAN", "program": "dft", "known_error": "Its classing of a given order agreed with a second analysis for all 137 antiferromagnets in our tests, so it is as sure as the calculated order and structure."}, "notes": ["The values leave out spin–orbit coupling.", "The remaining notes are on the crystal's structure and ground state.", "r²SCAN can give a metal moments that are too large, or that the real one lacks, and can choose the wrong order."], "caution": "The crystal's structure or ground state is in some doubt; see the notes after the results.", "structure": {"cell": {"a": 3.997, "b": 12.047, "c": 7.595}, "sites": [["Ni", "4i", 0, 0.1661, 0], ["Pd", "4k", 0, 0, 0.2405], ["Pd", "8n", 0, 0.3289, 0.2286], ["Au", "2b", 0.5, 0, 0], ["Au", "2c", 0.5, 0, 0.5], ["Au", "4j", 0, 0.1675, 0.5]], "relaxed_in": "r²SCAN", "starting_structure": "a calculated one from the Alexandria database"}, "values": {"is_altermagnet": false, "largest_spin_moment_within_a_sphere_μB": 1.21}, "ground_state": {"method": "r²SCAN", "program": "dft", "energy_above_hull_meV_per_atom": 35, "magnetic_order": "antiferromagnetic", "kind_of_order_is_decided_in_this_method": false}, "notes_on_the_results": {"notes": ["In the calculated order, spins are parallel out to 6.35 Å, and opposed in all of the Ni–Ni pairs at 7.60 Å and in none at 7.99 Å. The real crystal's pattern can be another.", "It isn't an altermagnet, since a translation takes one spin's atoms to the other's, which makes the two spins' bands the same at every k-point. None of the orders that were searched is one.", "The remaining notes are on the crystal's structure and ground state.", "The magnetic order is undecided, since the lowest states are too close to rank with confidence.", "In its magnetic order, a distortion strains the crystal by up to 0.3% and shifts atoms by up to 0.03 Å, which is averaged out in the structure that is given.", "The search for the ground state has two passes, and its times and messages cover both. That descent is used where it ends clearly lower. The competing phases had no such descent, so a magnetic one may have a lower state too, which would raise the crystal against it.", "The filling of the orbitals can lower the symmetry, and so split sites and k-points that would be equivalent. The space group, polarity and names of k-points here are those of the structure with any slight distortion averaged out. To within 0.01 Å, the relaxed atoms themselves have the space group C2/m."]}}